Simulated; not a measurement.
{"series": "direct exchange between the top two layers, as the cover changes (dopant: Si; crystal: Ge; face: (001)-2×1)", "what_changes": "the cover", "about": "These values are gathered from the members' own records, and the series may have further members that aren't given here. A pair of members is compared in the methods that have both. The methods disagree on it if two put it in opposite orders, each by more than any stated margin, and it's otherwise too close to tell if one is within that margin. Signs are counted likewise. A percentage is null where the mean size is within the margin. Agreement between methods doesn't show that they're right.", "quantities": [{"quantity": "the barrier from the lowest earlier minimum on the surface to the saddle, in eV", "methods_and_checks": [{"for": ["Cl", "none"], "about": "Plane-wave PAW DFT on slabs in the DFT code, with no zero-point terms. A learned potential proposed the structures, r²SCAN+rVV10 converged them, and any other method is a single point on those. This sort of step hasn't been checked against measurements. Where 17 of our saddles' energies from the gas were set against experiments, mostly for small molecules on silicon and metals, r²SCAN+rVV10 was off by 0.38 eV on average (70% of their mean size), and too low in 16. On the same structures the error was 0.30 eV (55%) in rev-vdW-DF2, 0.28 eV (51%) in RPBE. RPBE has no dispersion term, so can put a state that dispersion binds, as it does a large adsorbed molecule, far too high. The methods' agreement is therefore also counted without it."}, {"for": ["H"], "about": "Plane-wave PAW DFT on slabs in the DFT code, with no zero-point terms. A learned potential proposed the structures, r²SCAN+rVV10 converged them, and any other method is a single point on those. This sort of step hasn't been checked against measurements. Where 17 of our saddles' energies from the gas were set against experiments, mostly for small molecules on silicon and metals, r²SCAN+rVV10 was off by 0.38 eV on average (70% of their mean size), and too low in 16. On the same structures the error was 0.30 eV (55%) in rev-vdW-DF2, 0.28 eV (51%) in RPBE. RPBE has no dispersion term, so can put a state that dispersion binds, as it does a large adsorbed molecule, far too high. The methods' agreement is therefore also counted without it. A value “on a cluster” is a hybrid's on the slab, corrected to the named method on a cluster that is cut from it, and so isn't independent of that hybrid's."}], "members": [{"member": "Cl", "r²SCAN+rVV10": 2.53, "HSE06-D3(BJ)": 2.66, "rev-vdW-DF2": 2.04, "RPBE": 2.3}, {"member": "H", "r²SCAN+rVV10": 3.08, "HSE06-D3(BJ)": 3.19, "rev-vdW-DF2": 2.52, "RPBE": 2.56, "ωB97M-V on a cluster": 3.26}, {"member": "none", "r²SCAN+rVV10": 1.82, "HSE06-D3(BJ)": 1.86, "rev-vdW-DF2": 1.41, "RPBE": 1.42}], "agreement": {"margin": 0.03, "all methods but RPBE and ωB97M-V on a cluster": {"on_each_member's_sign": {"agree": 3, "disagree": 0}, "on_each_pair's_order": {"agree": 3, "disagree": 0}}, "all methods": {"on_each_member's_sign": {"agree": 3, "disagree": 0}, "on_each_pair's_order": {"agree": 3, "disagree": 0}}, "HSE06-D3(BJ) against r²SCAN+rVV10": {"on_each_member's_sign": {"agree": 3, "disagree": 0}, "on_each_pair's_order": {"agree": 3, "disagree": 0}, "mean_difference": 0.0933, "mean_absolute_difference_as_percent_of_the_mean_size": 3.8, "mean_absolute_difference_in_changes_between_members_as_percent_of_their_mean_size": 7.1}, "rev-vdW-DF2 against r²SCAN+rVV10": {"on_each_member's_sign": {"agree": 3, "disagree": 0}, "on_each_pair's_order": {"agree": 3, "disagree": 0}, "mean_difference": -0.487, "mean_absolute_difference_as_percent_of_the_mean_size": 19.7, "mean_absolute_difference_in_changes_between_members_as_percent_of_their_mean_size": 11.9}, "RPBE against r²SCAN+rVV10": {"on_each_member's_sign": {"agree": 3, "disagree": 0}, "on_each_pair's_order": {"agree": 3, "disagree": 0}, "mean_difference": -0.383, "mean_absolute_difference_as_percent_of_the_mean_size": 15.5, "mean_absolute_difference_in_changes_between_members_as_percent_of_their_mean_size": 23.0}}}, {"quantity": "the largest rise on the whole way from the reactants to the products, any desorption included, in eV", "methods_and_checks": [{"for": ["Cl", "none"], "about": "Plane-wave PAW DFT on slabs in the DFT code, with no zero-point terms. A learned potential proposed the structures, r²SCAN+rVV10 converged them, and any other method is a single point on those. This sort of step hasn't been checked against measurements. Where 17 of our saddles' energies from the gas were set against experiments, mostly for small molecules on silicon and metals, r²SCAN+rVV10 was off by 0.38 eV on average (70% of their mean size), and too low in 16. On the same structures the error was 0.30 eV (55%) in rev-vdW-DF2, 0.28 eV (51%) in RPBE. RPBE has no dispersion term, so can put a state that dispersion binds, as it does a large adsorbed molecule, far too high. The methods' agreement is therefore also counted without it."}, {"for": ["H"], "about": "Plane-wave PAW DFT on slabs in the DFT code, with no zero-point terms. A learned potential proposed the structures, r²SCAN+rVV10 converged them, and any other method is a single point on those. This sort of step hasn't been checked against measurements. Where 17 of our saddles' energies from the gas were set against experiments, mostly for small molecules on silicon and metals, r²SCAN+rVV10 was off by 0.38 eV on average (70% of their mean size), and too low in 16. On the same structures the error was 0.30 eV (55%) in rev-vdW-DF2, 0.28 eV (51%) in RPBE. RPBE has no dispersion term, so can put a state that dispersion binds, as it does a large adsorbed molecule, far too high. The methods' agreement is therefore also counted without it. A value “on a cluster” is a hybrid's on the slab, corrected to the named method on a cluster that is cut from it, and so isn't independent of that hybrid's."}], "members": [{"member": "Cl", "r²SCAN+rVV10": 2.53, "HSE06-D3(BJ)": 2.66, "rev-vdW-DF2": 2.04, "RPBE": 2.3}, {"member": "H", "r²SCAN+rVV10": 3.08, "HSE06-D3(BJ)": 3.19, "rev-vdW-DF2": 2.52, "RPBE": 2.56, "ωB97M-V on a cluster": 3.26}, {"member": "none", "r²SCAN+rVV10": 1.82, "HSE06-D3(BJ)": 1.86, "rev-vdW-DF2": 1.41, "RPBE": 1.42}], "agreement": {"margin": 0.03, "all methods but RPBE and ωB97M-V on a cluster": {"on_each_member's_sign": {"agree": 3, "disagree": 0}, "on_each_pair's_order": {"agree": 3, "disagree": 0}}, "all methods": {"on_each_member's_sign": {"agree": 3, "disagree": 0}, "on_each_pair's_order": {"agree": 3, "disagree": 0}}, "HSE06-D3(BJ) against r²SCAN+rVV10": {"on_each_member's_sign": {"agree": 3, "disagree": 0}, "on_each_pair's_order": {"agree": 3, "disagree": 0}, "mean_difference": 0.0933, "mean_absolute_difference_as_percent_of_the_mean_size": 3.8, "mean_absolute_difference_in_changes_between_members_as_percent_of_their_mean_size": 7.1}, "rev-vdW-DF2 against r²SCAN+rVV10": {"on_each_member's_sign": {"agree": 3, "disagree": 0}, "on_each_pair's_order": {"agree": 3, "disagree": 0}, "mean_difference": -0.487, "mean_absolute_difference_as_percent_of_the_mean_size": 19.7, "mean_absolute_difference_in_changes_between_members_as_percent_of_their_mean_size": 11.9}, "RPBE against r²SCAN+rVV10": {"on_each_member's_sign": {"agree": 3, "disagree": 0}, "on_each_pair's_order": {"agree": 3, "disagree": 0}, "mean_difference": -0.383, "mean_absolute_difference_as_percent_of_the_mean_size": 15.5, "mean_absolute_difference_in_changes_between_members_as_percent_of_their_mean_size": 23.0}}}, {"quantity": "the reaction energy, in eV", "methods_and_checks": [{"for": ["Cl", "none"], "about": "Plane-wave PAW DFT on slabs in the DFT code, with no zero-point terms. A learned potential proposed the structures, r²SCAN+rVV10 converged them, and any other method is a single point on those. This sort of step hasn't been checked against measurements. Where 17 of our saddles' energies from the gas were set against experiments, mostly for small molecules on silicon and metals, r²SCAN+rVV10 was off by 0.38 eV on average (70% of their mean size), and too low in 16. On the same structures the error was 0.30 eV (55%) in rev-vdW-DF2, 0.28 eV (51%) in RPBE. RPBE has no dispersion term, so can put a state that dispersion binds, as it does a large adsorbed molecule, far too high. The methods' agreement is therefore also counted without it."}, {"for": ["H"], "about": "Plane-wave PAW DFT on slabs in the DFT code, with no zero-point terms. A learned potential proposed the structures, r²SCAN+rVV10 converged them, and any other method is a single point on those. This sort of step hasn't been checked against measurements. Where 17 of our saddles' energies from the gas were set against experiments, mostly for small molecules on silicon and metals, r²SCAN+rVV10 was off by 0.38 eV on average (70% of their mean size), and too low in 16. On the same structures the error was 0.30 eV (55%) in rev-vdW-DF2, 0.28 eV (51%) in RPBE. RPBE has no dispersion term, so can put a state that dispersion binds, as it does a large adsorbed molecule, far too high. The methods' agreement is therefore also counted without it. A value “on a cluster” is a hybrid's on the slab, corrected to the named method on a cluster that is cut from it, and so isn't independent of that hybrid's."}], "members": [{"member": "Cl", "r²SCAN+rVV10": -0.38, "HSE06-D3(BJ)": -0.36, "rev-vdW-DF2": -0.36, "RPBE": -0.33}, {"member": "H", "r²SCAN+rVV10": -0.13, "HSE06-D3(BJ)": -0.12, "rev-vdW-DF2": -0.13, "RPBE": -0.12, "ωB97M-V on a cluster": -0.15}, {"member": "none", "r²SCAN+rVV10": 0.18, "HSE06-D3(BJ)": 0.17, "rev-vdW-DF2": 0.19, "RPBE": 0.21}], "agreement": {"margin": 0.03, "all methods but RPBE and ωB97M-V on a cluster": {"on_each_member's_sign": {"agree": 3, "disagree": 0}, "on_each_pair's_order": {"agree": 3, "disagree": 0}}, "all methods": {"on_each_member's_sign": {"agree": 3, "disagree": 0}, "on_each_pair's_order": {"agree": 3, "disagree": 0}}, "HSE06-D3(BJ) against r²SCAN+rVV10": {"on_each_member's_sign": {"agree": 3, "disagree": 0}, "on_each_pair's_order": {"agree": 3, "disagree": 0}, "mean_difference": 0.00667, "mean_absolute_difference_as_percent_of_the_mean_size": 5.8, "mean_absolute_difference_in_changes_between_members_as_percent_of_their_mean_size": 5.4}, "rev-vdW-DF2 against r²SCAN+rVV10": {"on_each_member's_sign": {"agree": 3, "disagree": 0}, "on_each_pair's_order": {"agree": 3, "disagree": 0}, "mean_difference": 0.01, "mean_absolute_difference_as_percent_of_the_mean_size": 4.3, "mean_absolute_difference_in_changes_between_members_as_percent_of_their_mean_size": 3.6}, "RPBE against r²SCAN+rVV10": {"on_each_member's_sign": {"agree": 3, "disagree": 0}, "on_each_pair's_order": {"agree": 3, "disagree": 0}, "mean_difference": 0.03, "mean_absolute_difference_as_percent_of_the_mean_size": 13.0, "mean_absolute_difference_in_changes_between_members_as_percent_of_their_mean_size": 7.1}}}]}